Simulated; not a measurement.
{"formula": "Li3Nd2HoS6", "space_group": "C2/m", "property": "effective masses", "method": {"name": "r²SCAN without spin–orbit coupling or phonons, as the bare bands' conductivity masses, averaged over each edge's carriers at 300 K", "program": "Our DFT code and BoltzTraP2 26.3.1", "known_error": "We have no test with 4f electrons in the core, and in our tests against HSE06 with spin–orbit coupling, r²SCAN's mean masses were 8% off for the electrons of 12 semiconductors and 13% off for the holes of nine, which were mostly too light."}, "notes": ["A carrier's mass is the harmonic mean over directions.", "The distance to the next band is the least at one k-point, among the states within 0.1 eV of the edge.", "Real 4f levels, which are left out, can lie within the gap, and then take the place of a band edge.", "Coordinates of k are in the reciprocal axes of the conventional cell.", "The remaining notes are on the crystal's structure and ground state.", "Nd and Ho are calculated as trivalent, with their 4f electrons held in the core, so those moments and levels are left out. Their PAW files are pslibrary's, regenerated with an added f projector that was set by agreement with VASP.", "The gap in r²SCAN is usually too narrow, but the 4f levels that are left out, above all Pr's and Tb's, can really lie inside a wide gap, and make the real one narrower still."], "structure": {"cell": {"a": 6.927, "b": 12.033, "c": 6.608, "beta": 110.08}, "sites": [["Li", "2a", 0, 0, 0], ["Li", "4g", 0, 0.3442, 0], ["Nd", "4h", 0, 0.1675, 0.5], ["Ho", "2d", 0, 0.5, 0.5], ["S", "4i", 0.2593, 0, 0.7518], ["S", "8j", 0.2443, 0.339, 0.7535]], "relaxed_in": "r²SCAN", "starting_structure": "a calculated one from the Alexandria database"}, "values": {"electron_mass_mₑ": 0.49, "electron_masses_by_direction_mₑ": {"at 3° from the normal to the ab plane": 0.54, "across that direction": 0.46}, "electron_density_of_states_mass_mₑ": 1.2, "effective_density_of_conduction_states_at_300_K_per_cm3": 3.2e+19, "conduction_bottom_at": "zone-boundary point k = (0, 1, 0)", "distance_to_the_next_conduction_band_eV": 0.52, "hole_mass_mₑ": 0.97, "hole_masses_by_direction_mₑ": {"normal to the ab plane": 0.45, "along b": 2.3, "along a": 2.4}, "hole_density_of_states_mass_mₑ": 2.2, "effective_density_of_valence_states_at_300_K_per_cm3": 8.3e+19, "valence_top_at": "Γ", "distance_to_the_next_valence_band_eV": 0.13}, "ground_state": {"method": "r²SCAN", "program": "our DFT code", "energy_above_hull_meV_per_atom": 22, "magnetic_order_without_4f_moments": "none"}, "run_times": {"this_property": ["Our DFT code, r²SCAN single point with band energies, 5 runs (12 atoms, 36 k-points): from 7 s (bands at 76 k-points) to 21 s (bands at 320 k-points) on 16 vCPUs, summing to 55 s.", "BoltzTraP2, band interpolation and Boltzmann transport (12 atoms, 5 bands, 592 irreducible k-points): 9 s on 4 vCPUs (AMD EPYC).", "Together these used 15 vCPU-minutes."]}}